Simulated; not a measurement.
{"step": "N–H → bare N + H on a nearby anion, in a cell of charge +1", "site": "a dangling bond on N, backed by two Si", "place": "4.9 Å into the amorphous Si₃N₄ from interface 1, Si₃N₄ under SiO₂", "stack": "SiO₂ on Si₃N₄", "series": ["H that leaves one passivated site, to end on a nearby anion (at H79, a dangling bond on N, backed by two Si) in a stack of SiO₂ on Si₃N₄, by the charge", "the step X–H → bare X + H on a nearby anion, in a cell of charge +1 (X is the site's own atom), at the dangling bonds in a stack of SiO₂ on Si₃N₄"], "model": "The clean cell has 264 atoms and is 11.3 × 11.3 Å in the plane. It repeats 14 Å of amorphous Si₃N₄ and 12 Å of amorphous SiO₂, with no vacuum. The two glasses are one small, fully bonded network, of about 2.8 g/cm³ in the nitride and 2.3 in the oxide. 7% of the nitride's atoms are H, which its band edges and permittivity leave out. The cell is one of 48 networks that were annealed by switching bonds under a model of springs, with 11 H atoms on chosen sorts of site. The learned potential PET-MAD relaxed the lowest, and r²SCAN chose among eight for a low energy, a clean gap and a usual density. The cell was aged until 47 anneals and pushes with PET-MAD proposed nothing that r²SCAN put 0.01 eV lower. r²SCAN then relaxed its atoms and its period. A real interface has many local structures, and this is only one.", "method": "Plane-wave PAW DFT in our DFT code, with waves that fade out about a cutoff of 510 eV and end at 561, the one k-point (¼, ¼, ¼) and 0.01 eV of Gaussian smearing. A model of springs sketched routes for this step, with its possible partners and the sides from which they meet. A learned potential followed those, and proposed 3 routes. The meta-GGA r²SCAN took a single point at each one's top, and relaxed the ends of the lowest 2, with all atoms free in a fixed lattice. It ran a climbing-image nudged elastic band of five inner images on 2 of them, and the one with about the lowest top is given, with a preference for the named bonds and for low ends. The screened hybrid HSE06 then relaxed that route's ends and band again. The values in the double range-separated hybrid HISS are single points on HSE06's structures. A charge's periodic images are removed by this study's own solution of Komsa and Pasquarello's model for layered dielectrics. A band edge is the bulk's in the same functional, lined up by the potential in its layer. Every functional's start, top and end were solved with a search for lower electronic states. This is one step at one site of one model, and another mechanism can be lower. The energies have no vibrations, tunnelling or temperature.", "known_errors": "Against 10 measured activation energies of H₂'s reaction with dangling bonds and of the H's loss, with zero-point terms, HSE06 was 0.35 eV off on average (16% of their size). That missed our marks, but beat predicting no change between like cases. The others' mean misses were: HISS 0.36 eV (17%), r²SCAN 0.39 eV (18%). At the Si and Ge of a channel, its barriers counted from H₂ in the gas were on average 0.33 eV too low (21%), and its energies to free an H atom 0.48 eV too high (18%). Some of the measured barriers count from H₂ dissolved in the oxide, which could move that first error by 0.1 eV (6%) either way. Those are all in Si, SiGe, SiC or SiO₂, and no other material's, passivant's or step's energy was checked. This stack's HSE06 barrier for holes from amorphous Si₃N₄ into amorphous SiO₂, as a mean over its interfaces, is 0.28 eV (11%) under one laboratory's measurement. At the nitride's K centre (a dangling bond on Si with three N behind it), HSE06 had the neutral's spin on that Si, as measured, at 6 of 6 sites, and the measured negative U at 2 of 6 sites (with no value at 1). The mean of its two levels was 1.22 eV too low (27% of the gap). This is no independent check. In 162 cases drawn at random, a wider search from another seed found a top over 0.1 eV lower in r²SCAN for 11, by up to 1.05 eV (65% of its barrier). In 124 cases, VASP's r²SCAN barrier on the same structures differed by 0.01 eV on average (0.9%).", "notes": ["In HSE06 an atom over 5 Å away moves by over 0.4 Å between the ends, so the energies may include a change in the stack itself.", "In r²SCAN another route's end, with the products placed otherwise, lies 0.11 eV under this one's, so the barrier from there is that much higher.", "In HSE06 and HISS the start has spin or a change of bonds elsewhere in the stack. Its energy then depends on this thin cell, so no barrier or reaction energy uses it.", "In HISS the top has spin or a change of bonds elsewhere in the stack. Its energy then depends on this thin cell, so no barrier or reaction energy uses it.", "In r²SCAN the start has a hole in the stack's own bands, or on atoms further from the site. Its energy then may depend on this thin cell, so no barrier or reaction energy uses it."], "conventions": "The reaction energy is the end's less the start's. Each is this route's own local minimum, with the reactants or the products side by side, and their lowest form can lie well under it. Atoms keep their numbers in the clean stack, but for added ones and the site's own H, which follow those, and z runs across the layers. Each near atom is given in one periodic image, so a bond may cross the cell's edge. An IAO charge is an atom's charge in our DFT code's intrinsic atomic orbitals. This thin cell's gap is wider than the bulk's, so it can hold a carrier on atoms that it would leave in a thick layer.", "bonds_in_HSE06": {"broken": ["N78–H265"], "formed": ["N21–H265"]}, "reverse_barrier_eV": {"HSE06": 0.74, "r²SCAN": 0.58}, "eV over the neutral passivated site alone and a hole at the valence edge of amorphous Si₃N₄": {"top": {"HSE06": 2.1, "r²SCAN": 2.41}, "end": {"HSE06": 1.36, "HISS": 1.0, "r²SCAN": 1.84}}, "paths": {"HSE06": {"distance_along_it_angstrom": [0.0, 0.55, 1.05, 1.55, 2.05, 2.61, 3.02], "uncorrected_energy_eV": [0.0, 0.05, 0.37, 0.95, 2.2, 1.57, 1.42], "lengths_angstrom": {"N21–H265": [2.58, 2.54, 2.27, 1.82, 1.24, 1.03, 1.03], "N78–H265": [1.01, 1.01, 1.01, 1.04, 1.44, 2.06, 2.37]}}, "r²SCAN": {"distance_along_it_angstrom": [0.0, 0.49, 0.92, 1.38, 1.85, 2.34, 2.73], "uncorrected_energy_eV": [0.0, 0.03, 0.23, 1.01, 2.13, 1.65, 1.53], "lengths_angstrom": {"N21–H265": [2.58, 2.54, 2.28, 1.79, 1.26, 1.04, 1.03], "N78–H265": [1.02, 1.01, 1.01, 1.05, 1.44, 2.02, 2.35]}}}, "hydrogen's_vibrations_in_r²SCAN": {"moving_atoms_with_all_others_held": ["H265"], "harmonic_modes_per_cm": {"start": [573, 1141, 3389], "top": ["1515i", 1215, 1756], "end": [1056, 1106, 3189]}, "zero_point_energy_to_add_eV": {"barrier": {"H": -0.132, "D": -0.094}, "reverse_barrier": {"H": -0.148, "D": -0.104}, "reaction_energy": {"H": 0.015, "D": 0.011}}}, "rates": {"about": "Estimates as (kT/h) exp(−barrier/kT), with any zero-point term above, and with no entropy or tunnelling. They are for atoms that already lie as at that end, so the supply of a reactant isn't in them. A barrier under 0.15 eV has none, nor has a path with no top between its ends, or an end that is held or that lies over a dip. The isotope ratio is from the harmonic partition functions of the modes above. An error of 0.1 eV is a factor of 18 at 125 °C, and of 6 at 400 °C.", "reverse at 125 °C": {"log10_per_second": {"HSE06": 5.4, "r²SCAN": 7.5}, "spread_in_decades": 2.1, "rate_over_that_with_D_for_every_moving_H": 3.7}, "reverse at 400 °C": {"log10_per_second": {"HSE06": 8.7, "r²SCAN": 9.9}, "spread_in_decades": 1.2, "rate_over_that_with_D_for_every_moving_H": 2.3}}, "electrons_in_HSE06": {"gap of amorphous Si₃N₄, eV": 4.44, "start": {"iao_charges": {"H265": 0.33, "N78": -1.06, "N21": -1.09}, "hirshfeld_spins": {"N1": 0.42, "N84": 0.27, "N26": 0.08}}, "top": {"iao_charges": {"H265": 0.35, "N78": -1.18, "N21": -0.98}, "hirshfeld_spins": {"N65": 0.52, "N30": 0.17}, "localised orbitals over the valence edge of amorphous Si₃N₄": [{"eV": -1.16, "spin": "up", "filling": 1.0, "largest_shares": {"N78": 0.21, "N5": 0.08, "N23": 0.07, "N28": 0.04}}, {"eV": 0.39, "spin": "down", "filling": 0.0, "largest_shares": {"N65": 0.47, "N30": 0.16, "N43": 0.07}}]}, "end": {"iao_charges": {"H265": 0.35, "N78": -0.86, "N21": -0.91}, "hirshfeld_spins": {"N78": 0.65}, "localised orbitals over the valence edge of amorphous Si₃N₄": [{"eV": 0.87, "spin": "down", "filling": 0.0, "largest_shares": {"N78": 0.61}}]}}, "ends_in_HSE06": {"start": [{"atom": "H265", "bonds_angstrom": {"N78": 1.013}}, {"atom": "N78", "bonds_angstrom": {"H265": 1.013, "Si105": 1.688, "Si175": 1.702}, "bond_angles_degrees": [110.2, 110.6, 127.7]}, {"atom": "N21", "bonds_angstrom": {"Si150": 1.75, "Si105": 1.755, "Si96": 1.77}, "bond_angles_degrees": [107.5, 117.2, 135.3]}], "end": [{"atom": "H265", "bonds_angstrom": {"N21": 1.03}}, {"atom": "N78", "bonds_angstrom": {"Si105": 1.682, "Si175": 1.693}, "bond_angles_degrees": [129.0]}, {"atom": "N21", "bonds_angstrom": {"H265": 1.03, "Si150": 1.869, "Si105": 1.889, "Si96": 1.9}, "bond_angles_degrees": [92.5, 97.3, 103.2, 105.1, 116.5, 132.3]}]}, "near_atoms_in_HSE06_angstrom": {"start": {"H265": [-0.44, 0.74, 0.78], "N21": [0.36, -0.71, -1.2], "N78": [-0.8, 1.29, 0.02], "Si105": [0.09, 1.02, -1.39], "Si96": [-1.04, -1.7, -0.77], "N49": [-0.62, -2.38, 0.85], "N5": [-2.46, -1.17, 0.01], "Si150": [1.75, -1.77, -1.3], "Si175": [-1.4, 2.78, 0.59], "N4": [1.3, 2.31, -1.41], "N43": [-0.82, 1.39, -2.81], "N55": [3.22, -1.52, -0.37], "N15": [-2.05, -0.76, 2.84], "N68": [-1.86, 2.26, 2.17], "N31": [1.08, -3.38, -0.94], "Si161": [-2.79, 0.78, 2.49], "N11": [-3.42, 0.93, -1.49], "N52": [-1.52, -2.71, -2.18], "Si178": [-2.39, 0.73, -2.89], "N74": [2.33, -1.6, -2.91], "N64": [-0.08, 3.91, 0.61], "Si163": [0.63, 3.9, -0.99], "N30": [-2.51, 3.45, -0.55], "H75": [1.69, -1.87, -3.67]}, "top, those over 0.1 Å from the start": {"H265": [0.0, 0.0, 0.0], "N21": [0.34, -0.66, -1.0], "Si105": [0.06, 1.14, -1.46], "Si175": [-1.31, 2.66, 0.6], "N4": [1.3, 2.36, -1.5], "N43": [-0.83, 1.44, -2.91], "N74": [2.23, -1.41, -2.85], "H75": [1.62, -1.72, -3.61]}, "end, those over 0.1 Å from the start": {"H265": [0.47, -0.49, 0.06], "N21": [0.41, -0.65, -0.95], "N78": [-0.97, 1.37, -0.17], "Si105": [0.08, 1.14, -1.46], "Si96": [-1.11, -1.78, -0.76], "N74": [2.24, -1.44, -2.88], "H75": [1.65, -1.75, -3.67]}}, "other_routes_in_r²SCAN": ["Its top lies 0.03 eV over the given one's."], "run_times": ["r²SCAN relaxation in our DFT code (264 atoms): 37 s on 16 vCPUs (AMD EPYC).", "r²SCAN single point with a search for lower states in our DFT code, 4 runs (264 atoms): 89 to 462 s each on 16 vCPUs (AMD EPYC, Intel Xeon).", "sketches of the reaction's routes from a model of springs: 5 s on 2 vCPUs (Intel Xeon).", "searches for saddles and their ends with a learned potential, and not DFT (264 atoms): 10 s on one shared H100.", "r²SCAN single point in our DFT code, 3 runs (264 atoms): 54 to 93 s each on 16 vCPUs (AMD EPYC, Intel Xeon).", "r²SCAN relaxation of a reaction's end in our DFT code, 4 runs (264 atoms): 231 to 520 s each on 16 vCPUs (AMD EPYC, Intel Xeon).", "r²SCAN elastic band in our DFT code, 2 runs (264 atoms): 2,312 to 2,543 s each on 16 vCPUs (AMD EPYC 9755, Intel Xeon 6975P-C).", "HSE06 relaxation in our DFT code (264 atoms): 22 s on one H200.", "HSE06 single point with a search for lower states in our DFT code (264 atoms): 29 s on one H200.", "HSE06 relaxation of a reaction's end in our DFT code, 2 runs (264 atoms): 704 to 929 s each on 16 vCPUs (AMD EPYC, Intel Xeon).", "HSE06 elastic band in our DFT code (264 atoms): 4,893 s on 32 vCPUs (AMD EPYC).", "HSE06 single point with a search for lower states in our DFT code, 3 runs (264 atoms): 33 to 39 s each on one H100.", "HISS single point with a search for lower states in our DFT code, 3 runs (264 atoms): 46 to 54 s each on one H100.", "HISS single point with a search for lower states in our DFT code (264 atoms): 62 s on one H200.", "r²SCAN displacements of hydrogen in our DFT code, 3 runs (264 atoms): 239 to 836 s each on 16 vCPUs (AMD EPYC, Intel Xeon Platinum 8175M)."]}